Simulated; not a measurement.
{"formula": "NiB", "space_group": "Cmcm", "property": "relaxed structure and ground state", "method": {"name": "r²SCAN", "program": "VASP 6.6.1", "in_general": "The crystal is relaxed with density functional theory in VASP, a plane-wave PAW code, using r²SCAN, a meta-GGA functional, with spin. DFT starts from a learned potential's guess (PET-MAD or PET-OMat) where that lies near the starting structure, and from the starting structure too where the guess goes far. A few collinear magnetic orders are tried wherever a moment survives, and the relaxation keeps the starting symmetry unless such an order lowers it. All this is at 0 K, for perfectly ordered crystals, without zero-point energy, spin–orbit coupling, a Hubbard U or long-range dispersion forces. VASP gives the energies, forces and stresses, and our own optimiser moves the atoms and the cell, with the stress corrected for the finite cutoff."}, "structure": {"cell": {"a": 2.917, "b": 7.309, "c": 2.964}, "sites": [["Ni", "4c", 0, 0.1468, 0.25], ["B", "4c", 0, 0.432, 0.25]], "relaxed_in": "r²SCAN", "starting_structure": "a measured one from the Crystallography Open Database", "before_relaxation": {"space_group": "Cmcm", "cell": {"a": 2.925, "b": 7.396, "c": 2.966}, "sites": [["Ni", "4c", 0, 0.146, 0.25], ["B", "4c", 0, 0.44, 0.25]]}}, "values": {"volume_Å3_per_atom": 7.9, "density_g_per_cm3": 7.3, "formation_energy_eV_per_atom": -0.245, "cohesive_energy_eV_per_atom": 5.64, "band_gap_eV": 0.0, "magnetic_order": "none"}, "measured": ["Measured at an unlisted temperature: a = 2.925 Å, b = 7.396 Å and c = 2.966 Å (Wyckoff, Crystal Structures, volume 1, 1963; COD 9008947). The relaxed volume is 1.5% smaller. In the measured cell, the relaxed fractional coordinates put every atom within 0.06 Å of its measured place."], "notes_on_the_results": {"notes": ["Relaxed NiB: space group Cmcm, 4 atoms in the primitive cell, 7.90 Å³ per atom, 7.30 g/cm³", "Neighbours: Ni has 7 B (1 at 2.08, 2 at 2.14 and 4 at 2.16 Å) and 6 Ni (4 at 2.57 and 2 at 2.61 Å). B has 2 B at 1.78 Å (112° apart) and 7 Ni (1 at 2.08, 2 at 2.14 and 4 at 2.16 Å).", "Formation energy: −0.245 eV per atom, from ferromagnetic fcc Ni (space group Fm-3m) and α-rhombohedral B (space group R-3m).", "Cohesive energy: 5.64 eV per atom, from free atoms. The elements' own are Ni 4.63, B 6.16. These all leave out spin–orbit coupling, which usually lowers a free atom's energy more than a bound one's, and so would probably lower the crystal's cohesive energy by up to about 0.04 eV per atom.", "Magnetism: no moments. No lower state came from starting with parallel spins.", "Band gap (r²SCAN): none, so it is a metal. The density of states at the Fermi level, averaged over about 0.1 eV, is 0.26 per eV per atom."]}, "run_times": {"this_calculation": ["VASP, r²SCAN single point, 4 runs (4 atoms, light settings): from 36 s (160 k-points, spin-polarised) to 88 s (864 k-points, spin-polarised) on 4 vCPUs (Intel Xeon), summing to 4.2 min.", "The learned potential PET-OMat, finite-difference Hessian to precondition DFT's relaxation, 2 runs (4 atoms): 6 to 7 s each on 4 vCPUs (AMD EPYC).", "VASP, r²SCAN relaxation (4 atoms, 560 k-points, 3 steps): 1.8 min on 4 vCPUs (Intel Xeon).", "VASP, r²SCAN relaxation (4 atoms, 3,600 k-points, 2 steps): 2.0 min on 16 vCPUs (Intel Xeon).", "VASP, r²SCAN single point with band energies (4 atoms, 1,440 k-points, bands at 529 k-points): 48 s on 16 vCPUs (Intel Xeon).", "Together these used 69 vCPU-minutes."]}}